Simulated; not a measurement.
{"formula": "LiYAsH", "space_group": "P4/nmm", "property": "spin–orbit splittings at the band edges", "method": {"name": "r²SCAN with spin–orbit coupling", "program": "dft", "known_error": "In our tests on 11 semiconductors with no atom heavier than tellurium, r²SCAN's split-off energies were typically 5% under the measured ones (in Carrier and Wei, arXiv:cond-mat/0403409), while its gaps are usually too narrow, and its spin splittings have had only one test against measurement (Sakano et al., arXiv:1205.3005)."}, "notes": ["The bands, and so the gap, were made self-consistent with spin–orbit coupling, with no atom moved.", "The crystal has an inversion, which with time reversal keeps every level twofold, so no band's spins are split."], "structure": {"origin_choice": 2, "cell": {"a": 3.857, "c": 8.337}, "sites": [["Li", "2a", 0.75, 0.25, 0], ["Y", "2c", 0.25, 0.25, 0.3469], ["As", "2c", 0.25, 0.25, 0.7954], ["H", "2b", 0.75, 0.25, 0.5]], "relaxed_in": "r²SCAN", "starting_structure": "a calculated one, made by putting other elements into a structure from the Materials Project or the Crystallography Open Database and relaxing it with the learned potential PET-OMat"}, "values": {"r²SCAN_gap_without_the_coupling_eV": 0.95, "r²SCAN_gap_with_the_coupling_eV": 0.89, "valence_top_at": "Z", "conduction_bottom_at": "Γ", "valence_split_off_energy_eV": 0.25, "valence_spin_splitting_meV": 0, "valence_spin_splitting_coefficient_α_eV_Å": 0, "conduction_spin_splitting_meV": 0, "conduction_spin_splitting_coefficient_α_eV_Å": 0}, "ground_state": {"method": "r²SCAN", "program": "dft", "energy_above_hull_meV_per_atom": 35, "magnetic_order": "none"}, "notes_on_the_results": {"notes": ["Without the coupling, the valence edge at Z has three levels within 44 meV. With it, the second pair of levels there lies 8.9 meV lower than the first, and the third 255 meV lower. That fits one threefold level which the crystal field has split, with a split-off energy of 248 meV, though the levels' orbitals weren't examined.", "Without the coupling, the conduction edge isn't a threefold level that lies clear of the other bands, so it gets no split-off energy.", "The remaining notes are on the crystal's structure and ground state.", "At its size, the gap in r²SCAN is typically 20 to 40% too narrow, by our tests, and can be under half the real one."]}, "run_times": {"this_property": ["r²SCAN+SOC single point with band energies (8 atoms, 128 k-points, with a search for the band edges over many further k-points): 4 s on 16 vCPUs (AMD EPYC)."]}}